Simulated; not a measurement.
{"material": "amorphous SiO₂/largely crystalline HfO₂ with an oxide layer of 50% La and 50% U", "family": "dipole layers between amorphous silica and largely crystalline hafnia", "design": {"dopant": "U", "codopant": "La", "share": 50}, "added_cations_1e14_per_cm2": {"La": 3.63, "U": 3.63}, "method": "Learned potentials made this structure. NEP89 quenched the two films, and PET-MAD relaxed them, and then, with every mass set to 25 u, melted the middle of the stack at 5000 K, held it at 3200 K for 4.5 ps, cooled it to 1400 K in 9 ps and then to 100 K, and relaxed it. r²SCAN at 500 eV (PAW, Γ point, dipole correction) then relaxed it for up to 12 steps, towards 0.12 eV/Å. Atoms tagged 0 stayed where the potentials put them, and those tagged 2 moved as one body. The undoped stacks' and crystalline oxides' values were calculated beforehand in the DFT code, with the same PAW files. A threshold shift is the vacuum step of a blank, which is the same stack with a layer of HfO₂, less this stack's.", "check_against_measurements": "This method missed its check: for six elements, differences between mean shifts were 0.32 V off, where 0.25 was allowed and predicting no change gives 0.44. That supports a large change's direction, and not its size. The other quantities are unchecked. No measured shift was compared for U.", "limits": "There is no silicon channel, gate metal or fixed charge, and the layer was put at the interface by hand. The potentials have no explicit long-range electrostatics. PET-MAD's energies favour large dipoles more than r²SCAN's do, so it probably exaggerates differences between layers. The slab's free faces can set its gap. The melt's height is fixed by an assumed volume for each oxide, which the added thickness mostly repeats.", "note": "This is one small glass. Its step scatters from glass to glass by 0.6 to 1.2 V, depending on the layer, so only the mean of many is a prediction. A state's shares are as the DFT code divides it among the atoms, and another division would give other shares.", "zero_of_the_shifts": "The blank only adds HfO₂ to HfO₂, which should shift nothing, yet its vacuum step lies 0.26 ± 0.05 V from that of the stack with no layer, for an unknown cause. So the zero of these shifts is unsure by about that much, and those from the blank were mostly more negative than the measured ones.", "threshold_shift_of_all_cells_V": {"mean": -0.339, "standard_error": 0.064, "cells": 125, "mean_from_the_stack_with_no_layer": -0.081}, "r2SCAN": {"vacuum_step_hafnia_less_silica_eV": -0.614, "slab_gap_eV": 1.62, "highest_filled_state_shares": {"Si": 0.0, "O": 0.95, "Hf": 0.04, "U": 0.0, "La": 0.0}, "lowest_empty_state_shares": {"Si": 0.0, "O": 0.08, "Hf": 0.0, "U": 0.91, "La": 0.0}, "threshold_shift_V": -1.528, "largest_force_left_eV_per_angstrom": 0.111, "dopants": {"La": {"effective_coordination_number": 6.36, "oxygen_bond_angstrom": 2.474, "share_of_its_oxygens_on_Si": 0.32, "share_of_its_oxygens_on_Hf": 0.64}, "U": {"effective_coordination_number": 4.37, "oxygen_bond_angstrom": 2.005, "share_of_its_oxygens_on_Si": 0.22, "share_of_its_oxygens_on_Hf": 0.5}}, "Si_O_Si_bridges": 42, "oxygens_on_one_Si": 12, "O_O_bonds": 0}, "structure_from_the_learned_potentials": {"cell_angstrom": [10.5, 10.5, 30.0], "elements": "Si Si O O O Si O Si Si O O Si O O Si O O O O O O Si O O Si Si Si Si O O O Si O O O O Si O Si O O O O O Si O O O Si O O Si O Si O O Si O O O Si O Si O O O O O Si O Si O Hf O Hf O O O O O O O O O Hf Hf Hf Hf O O O O O O O Hf Hf Hf O O O O O Hf Hf O O O O Hf O Hf O O O Hf O Hf Hf O Hf O O Hf O O O O Hf Hf Hf O Hf O O O O O Hf O Hf O O O O O U U U O O O O La O O O La O O O O La O La O O U O O", "tags": "11010011101110000100101101000010011000100000001101111100010111110011101111111111112121212122211211222122222122221212212212121221212111212111122211111111111111111111111111", "positions_angstrom": [[7.548, 1.339, 17.569], [5.792, 7.552, 9.534], [6.332, 1.3, 5.204], [2.437, 5.395, 10.261], [5.314, 8.679, 8.412], [4.929, 1.329, 6.058], [4.305, 4.595, 11.966], [8.218, 3.702, 10.594], [2.677, 7.248, 14.179], [9.841, 3.925, 6.932], [3.139, 0.446, 12.487], [1.81, 9.948, 12.972], [1.561, 4.42, 12.498], [1.359, 10.039, 5.451], [8.41, 9.022, 7.399], [3.289, 8.158, 5.632], [5.456, 6.79, 6.428], [9.441, 2.671, 10.983], [3.045, 9.826, 7.644], [9.927, 9.384, 6.97], [1.52, 6.441, 15.025], [8.284, 3.799, 7.393], [1.594, 1.426, 10.607], [9.826, 0.56, 9.672], [10.483, 0.13, 6.096], [7.489, 8.486, 12.074], [7.74, 1.018, 5.979], [6.879, 6.454, 7.122], [4.402, 2.863, 6.138], [0.426, 1.409, 6.966], [4.075, 7.182, 14.956], [3.821, 6.833, 6.411], [3.861, 0.31, 5.368], [4.541, 6.652, 9.988], [9.309, 5.423, 20.305], [8.003, 7.577, 6.794], [0.567, 2.962, 7.358], [3.082, 6.84, 7.889], [0.108, 1.901, 10.109], [7.867, 2.301, 6.965], [8.279, 9.181, 8.991], [9.19, 0.723, 5.225], [6.716, 6.516, 8.742], [3.444, 5.372, 5.784], [4.472, 10.071, 8.417], [1.948, 3.514, 6.783], [7.758, 0.728, 14.088], [3.938, 0.032, 9.943], [2.856, 9.693, 6.014], [6.359, 6.317, 17.752], [6.73, 3.368, 11.307], [3.477, 5.814, 9.095], [6.478, 8.121, 10.846], [8.427, 10.348, 10.109], [8.104, 3.951, 8.985], [0.556, 2.949, 8.976], [3.469, 4.04, 6.734], [7.139, 0.775, 10.289], [7.447, 10.14, 6.761], [3.241, 5.253, 17.583], [5.743, 4.063, 12.518], [0.481, 0.151, 13.458], [2.8, 5.249, 11.858], [2.812, 6.677, 12.667], [3.98, 4.497, 8.239], [5.157, 0.792, 7.592], [8.579, 9.563, 11.541], [8.673, 5.063, 11.354], [2.622, 0.218, 10.912], [7.414, 4.981, 6.697], [8.257, 5.671, 12.789], [8.339, 7.263, 12.645], [2.062, 9.954, 16.5], [0.946, 5.194, 18.918], [5.952, 9.079, 19.257], [9.577, 7.781, 21.194], [0.93, 2.512, 19.093], [9.018, 1.357, 16.875], [8.244, 9.42, 15.875], [6.132, 5.434, 20.523], [2.588, 3.771, 14.867], [9.462, 2.594, 21.131], [2.48, 9.549, 24.787], [7.706, 7.994, 19.206], [2.478, 2.865, 23.261], [0.654, 1.254, 20.633], [5.978, 8.114, 23.267], [4.458, 6.375, 20.779], [4.228, 6.71, 22.781], [10.283, 2.545, 14.499], [9.48, 9.545, 24.792], [7.728, 9.232, 22.974], [2.478, 1.489, 24.734], [5.961, 2.5, 21.173], [1.371, 10.191, 18.352], [4.23, 0.2, 24.359], [0.629, 6.508, 20.631], [9.601, 0.712, 14.904], [2.479, 6.739, 24.736], [0.729, 9.232, 22.971], [0.732, 6.712, 22.78], [4.2, 10.217, 19.128], [0.728, 3.982, 22.968], [5.979, 2.866, 23.261], [7.73, 0.198, 24.36], [2.476, 4.297, 24.788], [7.727, 6.712, 22.781], [2.337, 0.085, 20.805], [4.228, 1.461, 22.777], [7.729, 5.449, 24.36], [0.731, 1.46, 22.776], [9.479, 2.865, 23.261], [7.293, 10.355, 18.219], [5.98, 4.294, 24.79], [2.555, 2.636, 21.109], [4.228, 5.449, 24.362], [7.73, 1.461, 22.777], [2.523, 3.775, 19.359], [0.73, 5.448, 24.359], [9.479, 6.736, 24.734], [7.696, 1.405, 20.696], [4.229, 3.983, 22.973], [5.921, 7.959, 21.138], [9.479, 8.115, 23.265], [4.27, 7.594, 19.152], [4.232, 9.235, 22.97], [9.479, 1.485, 24.73], [7.579, 2.338, 18.857], [2.48, 8.115, 23.264], [2.577, 9.033, 19.517], [0.73, 0.2, 24.357], [2.404, 7.829, 21.15], [4.3, 1.332, 20.532], [9.593, 6.751, 16.997], [5.978, 9.543, 24.795], [0.441, 4.5, 16.474], [9.48, 4.295, 24.788], [9.475, 0.244, 20.126], [1.044, 6.392, 17.245], [0.208, 9.878, 15.994], [7.765, 6.656, 20.674], [5.98, 1.483, 24.728], [7.73, 3.983, 22.971], [5.976, 6.734, 24.736], [6.995, 7.296, 15.265], [2.284, 8.863, 14.11], [0.791, 4.279, 14.496], [7.635, 5.762, 16.022], [4.57, 6.724, 16.96], [9.138, 5.236, 14.084], [0.856, 7.701, 19.01], [6.365, 1.458, 16.489], [2.76, 5.294, 20.65], [9.508, 9.224, 18.196], [6.497, 9.143, 13.146], [5.534, 5.059, 15.846], [6.164, 0.074, 20.616], [6.018, 0.897, 12.309], [6.701, 5.243, 13.117], [2.566, 7.982, 17.075], [4.982, 0.063, 14.693], [4.056, 2.576, 18.929], [4.435, 2.741, 15.967], [5.42, 8.707, 17.022], [9.54, 3.783, 18.646], [2.886, 1.124, 16.116], [1.744, 9.403, 11.388], [6.512, 9.83, 15.364], [5.461, 2.846, 13.525], [8.074, 4.128, 16.722]]}, "structure_after_r2SCAN": {"cell_angstrom": [10.5, 10.5, 30.0], "elements": "Si Si O O O Si O Si Si O O Si O O Si O O O O O O Si O O Si Si Si Si O O O Si O O O O Si O Si O O O O O Si O O O Si O O Si O Si O O Si O O O Si O Si O O O O O Si O Si O Hf O Hf O O O O O O O O O Hf Hf Hf Hf O O O O O O O Hf Hf Hf O O O O O Hf Hf O O O O Hf O Hf O O O Hf O Hf Hf O Hf O O Hf O O O O Hf Hf Hf O Hf O O O O O Hf O Hf O O O O O U U U O O O O La O O O La O O O O La O La O O U O O", "tags": "11010011101110000100101101000010011000100000001101111100010111110011101111111111112121212122211211222122222122221212212212121221212111212111122211111111111111111111111111", "positions_angstrom": [[7.929, 1.329, 17.518], [5.81, 7.566, 9.54], [6.332, 1.3, 5.204], [2.482, 5.372, 10.255], [5.314, 8.679, 8.412], [4.929, 1.329, 6.058], [4.442, 4.575, 11.904], [8.301, 3.696, 10.578], [2.945, 7.225, 14.126], [9.841, 3.925, 6.932], [3.242, 0.469, 12.462], [1.994, 9.886, 12.936], [1.732, 4.321, 12.468], [1.359, 10.039, 5.451], [8.41, 9.022, 7.399], [3.289, 8.158, 5.632], [5.456, 6.79, 6.428], [9.491, 2.636, 10.984], [3.045, 9.826, 7.644], [9.927, 9.384, 6.97], [1.806, 6.436, 15.009], [8.284, 3.799, 7.393], [1.639, 1.404, 10.593], [9.877, 0.548, 9.626], [10.483, 0.13, 6.096], [7.582, 8.48, 12.044], [7.74, 1.018, 5.979], [6.879, 6.454, 7.122], [4.402, 2.863, 6.138], [0.426, 1.409, 6.966], [4.384, 7.145, 14.821], [3.821, 6.833, 6.411], [3.861, 0.31, 5.368], [4.553, 6.671, 9.986], [9.749, 5.385, 20.217], [8.003, 7.577, 6.794], [0.567, 2.962, 7.358], [3.082, 6.84, 7.889], [0.154, 1.879, 10.099], [7.867, 2.301, 6.965], [8.279, 9.181, 8.991], [9.19, 0.723, 5.225], [6.716, 6.516, 8.742], [3.444, 5.372, 5.784], [4.472, 10.071, 8.417], [1.948, 3.514, 6.783], [7.995, 0.765, 14.054], [4.001, 0.07, 9.925], [2.856, 9.693, 6.014], [6.78, 6.388, 17.683], [6.83, 3.365, 11.296], [3.5, 5.822, 9.088], [6.516, 8.122, 10.856], [8.47, 10.364, 10.076], [8.104, 3.951, 8.985], [0.556, 2.949, 8.976], [3.469, 4.04, 6.734], [7.197, 0.807, 10.247], [7.447, 10.14, 6.761], [3.593, 5.264, 17.453], [5.878, 4.086, 12.493], [0.635, 0.053, 13.383], [2.931, 5.21, 11.822], [2.945, 6.635, 12.62], [3.98, 4.497, 8.239], [5.157, 0.792, 7.592], [8.633, 9.592, 11.508], [8.797, 5.055, 11.307], [2.701, 0.231, 10.897], [7.414, 4.981, 6.697], [8.398, 5.68, 12.739], [8.483, 7.27, 12.562], [2.437, 9.97, 16.454], [1.388, 5.116, 18.869], [6.399, 9.026, 19.178], [10.052, 7.728, 21.113], [1.405, 2.422, 19.025], [9.395, 1.38, 16.824], [8.632, 9.456, 15.726], [6.596, 5.408, 20.418], [2.88, 3.834, 14.801], [9.944, 2.532, 21.038], [2.962, 9.481, 24.713], [8.162, 7.972, 19.136], [2.96, 2.797, 23.188], [1.117, 1.168, 20.563], [6.459, 8.046, 23.193], [4.924, 6.338, 20.7], [4.71, 6.642, 22.707], [10.603, 2.525, 14.478], [9.961, 9.477, 24.718], [8.21, 9.164, 22.9], [2.959, 1.421, 24.66], [6.423, 2.44, 21.096], [1.782, 10.136, 18.317], [4.712, 0.132, 24.285], [1.072, 6.452, 20.571], [9.887, 0.682, 14.865], [2.96, 6.671, 24.663], [1.21, 9.164, 22.897], [1.213, 6.643, 22.706], [4.65, 10.175, 19.062], [1.21, 3.914, 22.895], [6.46, 2.798, 23.188], [8.211, 0.13, 24.286], [2.958, 4.229, 24.714], [8.209, 6.644, 22.707], [2.8, 0.018, 20.744], [4.709, 1.393, 22.704], [8.211, 5.381, 24.286], [1.213, 1.392, 22.702], [9.96, 2.797, 23.187], [7.674, 10.301, 18.06], [6.462, 4.226, 24.717], [3.034, 2.572, 21.031], [4.71, 5.381, 24.288], [8.212, 1.393, 22.703], [2.966, 3.708, 19.316], [1.211, 5.38, 24.285], [9.961, 6.668, 24.66], [8.164, 1.339, 20.653], [4.711, 3.915, 22.9], [6.377, 7.917, 21.054], [9.96, 8.047, 23.192], [4.714, 7.546, 19.05], [4.714, 9.167, 22.896], [9.96, 1.417, 24.656], [7.987, 2.28, 18.829], [2.962, 8.047, 23.19], [3.031, 8.982, 19.451], [1.211, 0.132, 24.284], [2.881, 7.763, 21.066], [4.779, 1.297, 20.455], [10.003, 6.758, 16.952], [6.46, 9.475, 24.722], [0.783, 4.445, 16.425], [9.961, 4.227, 24.715], [9.913, 0.188, 20.043], [1.476, 6.356, 17.228], [0.595, 9.925, 15.953], [8.221, 6.621, 20.606], [6.462, 1.415, 24.655], [8.211, 3.915, 22.898], [6.458, 6.666, 24.663], [7.387, 7.281, 15.23], [2.551, 8.842, 14.066], [1.056, 4.28, 14.466], [8.073, 5.795, 16.032], [4.963, 6.708, 16.838], [9.315, 5.232, 14.01], [1.305, 7.633, 18.938], [6.733, 1.512, 16.457], [3.252, 5.234, 20.57], [9.92, 9.195, 18.111], [6.65, 9.145, 13.168], [5.901, 5.081, 15.856], [6.645, 0.017, 20.517], [6.172, 0.921, 12.31], [6.833, 5.28, 13.05], [2.959, 7.963, 16.997], [5.264, 0.138, 14.721], [4.508, 2.552, 18.831], [4.739, 2.75, 15.972], [5.766, 8.715, 16.883], [9.989, 3.667, 18.636], [3.147, 1.194, 16.118], [1.918, 9.357, 11.356], [6.842, 9.893, 15.334], [5.626, 2.884, 13.526], [8.47, 4.177, 16.77]]}, "run_times": ["melt and quench of 2 cells with the learned potential PET-MAD, 64 runs (170 atoms): 2,102 to 7,234 s each on 4 vCPUs (AMD EPYC, Intel Xeon).", "r²SCAN relaxation, 128 runs (170 atoms): 391 to 4,549 s each on 16 vCPUs (AMD EPYC, Intel Xeon).", "HSE06 single point, 4 runs (170 atoms): 601 to 2,364 s each on 16 vCPUs (AMD EPYC, Intel Xeon)."]}